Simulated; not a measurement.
{"material": "Pm-3m NdZn(111) on Fddd TiGe₂(010)", "family": "joints between two conductors", "design": {"substrate": "TiGe2", "film": "NdZn", "fit": 1}, "method": "One abrupt interface between two stoichiometric slabs in vacuum, at 0 K, with the film strained to the substrate. Indices are on the axes of each space group's standard setting. Each crystal was relaxed beforehand in r²SCAN+rVV10 in VASP. The learned potential PET-MAD ranked its faces and endings, and with D3 chose the arrangement, and but for magnetic metals and some other magnets set the film's thinning and inner displacements and each slab's far face, which DFT holds as they are. r²SCAN+rVV10 in our DFT code (PAW, 480 eV, dipole correction) relaxed up to 6 Å on each side of the interface, and the same atoms of each slab alone, for up to three pairs of endings. The values are those of the pair with the highest work of separation less the cost of its two cuts, which is the potential's less what the bare slabs gain in DFT.", "check_against_measurements": {"summary": "The works were compared with published values for 30 pairs. The 6 pairs of solid elements, whose values rest on estimated surface energies, were 0.27 J/m² off (root mean square), but the 24 of a metal on a carbide, nitride or boride, mostly measured as liquid drops and then raised by 28% (the median by which the solid metals' calculated surface energies exceed their liquids' measured surface tensions), were 1.3 J/m² too high on average, and their differences hardly beat predicting none (1.15 against 1.26 J/m²). The work functions of 41 faces, nearly all of elements, were 0.31 eV off, and 0.11 eV too low on average. Works between other compounds, and the distance, are unchecked. About a fifth of the library was added after this comparison: most of its magnets, ordered alloys and semimetals, every crystal of over 24 atoms, and those with Pr, Nd or a noble gas.", "properties": {"work of separation": {"bar": "missed, with an error in a change of 1.18 J/m², against a bar of 0.45 and 1.44 for predicting no change", "least_change_taken_as_resolved": "1.45 J/m²"}, "contact potential": {"bar": "missed, with an error in a change of 0.41 eV, against a bar of 0.30 and 0.82 for predicting no change", "least_change_taken_as_resolved": "0.45 eV"}}}, "warnings": ["The 4f electrons of Nd are held in the core, as for a trivalent atom, by pslibrary's PAW files with an added f projector that was set by agreement with VASP.", "Nothing tests how far the two crystals would react in time, or whether this interface could be grown. Other faces, endings or oxygen contents can give very different values."], "substrate": {"formula": "TiGe2", "space_group": "Fddd", "lattice_lengths_A": [5.016, 8.589, 8.74], "face": "(010)", "cells_in_the_ending": 1, "outer_planes_before_relaxing": "Ge, Ti at 0.7 Å, Ge at 1.4 Å, Ge at 2.1 Å", "on_the_relaxed_bare_face": "each element's outermost atom lies at a depth of 0.0 Å for Ge and 0.7 Å for Ti", "bare_work_function_eV": 4.66}, "film": {"formula": "NdZn", "space_group": "Pm-3m", "lattice_lengths_A": [3.652, 3.652, 3.652], "face": "(111)", "cells_in_the_ending": 1, "outer_planes_before_relaxing": "Nd, Zn at 1.1 Å, Nd at 2.1 Å", "on_the_relaxed_bare_face": "each element's outermost atom lies at a depth of 0.0 Å for Nd and 1.1 Å for Zn", "note": "The lattice lengths are the unstrained crystal's, and the bare levels the strained film's.", "bare_work_function_eV": 2.36}, "fit": "1 cell of NdZn(111) on 1 of TiGe₂(010), with [1-10] along [100], in 21.9 Å² and 30 atoms; the film is strained by −2.3% and −2.9% in the plane and +2.7% along its normal", "values": {"work_of_separation_J_per_m2": 2.65, "shortest_distance_across_A": 2.89, "contact_potential_eV": -2.3}, "standard_errors": {}, "definitions": {"work_of_separation_J_per_m2": "The energy to part the interface into two relaxed slabs, with the film still strained.", "shortest_distance_across_A": "The shortest distance between an atom of the substrate and one of the film.", "contact_potential_eV": "The film's work function less the substrate's, on the bare faces that join."}, "search": ["the learned potential PET-MAD, with D3's dispersion, relaxed 32 placings of 2 pairs of endings, and has a work of separation of 2.60 J/m² for this one", "TiGe₂ ends, before relaxing and in one cell of its face, in Ge, Ti at 0.7 Å, Ge at 1.4 Å, Ge at 2.1 Å", "NdZn ends, before relaxing and in one cell of its face, in Nd, Zn at 1.1 Å, Nd at 2.1 Å", "the potential has no spin, and was given La in place of Nd"], "other_endings": ["in the same DFT with NdZn ending in Zn, Nd at 1.1 Å, Zn at 2.1 Å, which ranks 0.36 J/m² behind: contact potential −0.79 eV and work of separation 2.25 J/m², with a bare work function of 3.87 eV for NdZn and Zn–Ti nearest across (its joined cell's furthest atom, of Ge, moved 0.34 Å)"], "bonding": "shortest distance across 2.89 Å (Nd–Ge, the film's atom first); contacts within 1.17 times their covalent radii and 0.7 Å of both atoms' shortest: Nd–Ge 27.4 per nm² at 2.89–3.33 Å, Zn–Ti 4.6 per nm² at 3.11 Å, Nd–Ti 13.7 per nm² at 3.23–3.54 Å", "structure": {"cell_A": [[5.016, 0.0, 0.0], [2.508, 4.37, 0.0], [0.0, 0.0, 38.4]], "symbols": "Ge Ti Ge Ge Ti Ge Ge Ti Ge Ge Ti Ge Ge Ti Ge Ge Ti Ge Zn Nd Zn Nd Zn Nd Zn Nd Zn Nd Zn Nd", "substrate_atoms": 18, "positions_from_the_learned_potential_A": [[3.77, 2.19, 6.68], [0.01, 0.0, 7.39], [1.26, 2.18, 7.89], [5.02, 4.36, 8.5], [3.76, 2.18, 9.45], [2.51, 4.37, 10.12], [6.27, 2.19, 10.76], [2.51, 0.0, 11.48], [3.76, 2.18, 12.22], [0.0, 0.0, 12.95], [1.26, 2.18, 13.68], [5.02, 4.37, 14.3], [3.75, 2.18, 15.04], [7.51, 4.36, 15.89], [6.26, 2.18, 16.68], [2.48, 0.02, 16.97], [3.8, 2.19, 17.83], [6.63, 3.78, 18.84], [6.49, 3.81, 31.72], [3.99, 2.34, 31.36], [1.48, 0.88, 30.17], [6.5, 3.8, 28.79], [4.0, 2.34, 27.84], [1.49, 0.88, 26.58], [6.5, 3.79, 25.5], [4.0, 2.33, 24.45], [1.49, 0.88, 23.19], [6.51, 3.78, 22.22], [4.0, 2.32, 21.19], [1.49, 0.86, 19.77]], "relaxed_positions_A": [[3.77, 2.19, 6.68], [0.01, 0.0, 7.39], [1.26, 2.18, 7.89], [5.02, 4.36, 8.5], [3.76, 2.18, 9.45], [2.51, 4.37, 10.12], [6.27, 2.19, 10.76], [2.51, 0.0, 11.48], [3.76, 2.18, 12.22], [0.0, 0.0, 12.95], [1.26, 2.18, 13.72], [5.01, 4.37, 14.34], [3.75, 2.18, 15.09], [7.5, 4.36, 15.9], [6.25, 2.18, 16.67], [2.48, 0.03, 17.03], [3.82, 2.21, 17.91], [6.7, 3.81, 18.81], [6.52, 3.81, 31.33], [4.01, 2.34, 30.97], [1.5, 0.88, 29.78], [6.52, 3.8, 28.4], [4.02, 2.34, 27.45], [1.51, 0.88, 26.19], [6.53, 3.79, 25.11], [4.01, 2.33, 24.17], [1.52, 0.88, 22.97], [6.53, 3.78, 22.01], [4.03, 2.32, 21.01], [1.51, 0.87, 19.72]], "largest_force_eV_per_A": 0.024}, "run_times": ["structure search with the learned potential PET-MAD and D3 (30 atoms): 84 s on 16 vCPUs (Intel Xeon).", "r²SCAN+rVV10 relaxation of a slab in our DFT code, 5 runs (12 to 30 atoms): 26 to 113 s each on 16 vCPUs (AMD EPYC, Intel Xeon).", "r²SCAN+rVV10 single point of a slab in our DFT code, 5 runs (12 to 30 atoms): 19 to 92 s each on 16 vCPUs (AMD EPYC, Intel Xeon)."]}